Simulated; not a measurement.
{"property": "hyperfine couplings of a paramagnetic defect, as ESR and ENDOR would see them", "host": "diamond", "formula": "C", "defect": "O on a site of C next to a vacancy of C", "symbol": "O_C–v_C", "charge": 1, "spin_S": "1/2", "method": "Every coupling is calculated by DFT, and not measured, in the plane-wave PAW program VASP 6.6.1 (a patched build), with the tensors as in Szász, Hornos, Marsman and Gali (Phys. Rev. B 88, 075202). Each is under its method's name: the screened hybrid HSE06; DD-PBE0, an unscreened hybrid with a share of 1/ε∞ = 0.173 of exact exchange (with ε∞ from r²SCAN in our DFT code); the meta-GGA r²SCAN; or the GGA PBEsol. With less exact exchange a trapped carrier tends to spread further. The cell has 216 sites, on r²SCAN's lattice from our DFT code, with the Γ point alone, a cutoff of 400 eV and the PAW files C and O. The starting structure and the spin came from an earlier search over sites, shapes and spins, in r²SCAN and HSE06 in our DFT code. HSE06 relaxed it at that spin, aiming at forces under 0.05 eV/Å. Each method was then made self-consistent at that one structure and spin, from HSE06's orbitals. The contact term includes VASP's perturbative term for the core's polarisation at C and O, which VASP finds with a GGA's potential in every method. The calculation is scalar-relativistic, with no spin–orbit coupling, and so has no g shift and no orbital term. It has no vibrations either. Nuclear spins, moments and abundances are from EasySpin's table, after Stone (IAEA INDC(NDS)-0658 and 0650).", "lab_check": "For nuclei other than transition-metal guests' own, the method passed its check against 73 measured couplings of 45 centres: HSE06's median error in a coupling's size was 7%, with 65 within 30%. DD-PBE0's was 7%, r²SCAN's 10% and PBEsol's 19%. HSE06's median error in 16 measured quadrupole couplings' sizes was 8%, and 58 of 71 centres had the point group of their source's model. Signs weren't checked, and many of the measured values were read from abstracts or from others' tables. Another 8 measured centres have no finished calculation.", "known_error": "In tests in HSE06 on a few centres, the largest coupling of the atom with the most spin changed by up to 7% in a cell twice as large (5 centres, in SiC, AlN, Si₃N₄ and HfO₂), by up to 3% with a higher cutoff and finer grids (9 centres), and by under 1% when relaxed further (10). In the first two of those tests, weaker couplings changed by up to 11% and 6%. All of those were at the Γ point. For five more centres in smaller cells of InGaZnO₄, In₂O₃ and ZnO, three of them at a mean-value point, the higher cutoff and finer grids changed none by over 4%. In narrower gaps the spin reaches further, and the errors are larger: for Se⁺ in Si, in PBEsol, 512 sites on a mesh changed the nearest Si's coupling by about 20%, and a weaker one by over a factor of two. Each PAW file was tested on a few small radicals or free ions, against all-electron X2C in PySCF in the same functional, with the coupling's operator by our own code. Each isotope below has VASP's error in a for the worst test with s-like spin, and for the worst with pure p or d spin, whose a comes from polarisation alone, where there was such a test. Those errors are percentages of the all-electron HSE06 value, and a positive one lies on the side away from zero. With p or d spin, much of r²SCAN's and PBEsol's difference from HSE06 in a is this error in the core's treatment, so b and the atoms' spins compare the functionals more fairly. The field gradients weren't tested in that way. Quadrupole couplings of B, Zn, Ga, Ge and In may be somewhat off. Searching 61 defects again, with three times the random moves, found a lower state at 7 of their 183 stable charges (4%).", "definitions": "Couplings are for H = S·A·I, with the state's whole spin S, and include the sign of the isotope's magnetic moment. The isotropic part a is the contact term. The axial part b is half of the dipolar principal value of largest size, so an axial tensor has a + 2b along its axis and a − b across it. At g = 2, 28.0 MHz splits a line by 1 mT. Vzz is the electric field gradient's principal value of largest size, and η is |Vxx − Vyy|/|Vzz|. In the methods other than HSE06, b and Vzz are from the principal values whose axes lie nearest to HSE06's. An atom's spin is the net spin, in electrons, of all the space that is nearer to it than to any other atom, so a vacancy's is shared among its neighbours. The parts by angular momentum are those within its PAW sphere, which misses much of a diffuse orbital and can take in some of a neighbour's. Places are in Å from the defect's middle. They and the axes are in the Cartesian frame of the primitive cell below. A small v is a vacancy.", "notes": ["In HSE06 the opposed spins add to -0.50, with up to -0.42 on one atom. If that is a further unpaired electron, and not just polarisation, one determinant isn't a pure spin state, and these couplings lack the projection on to one, which can change them by a third or more."], "structure_in_HSE06": {"in_words": "One O lies on a 4-fold site of C, with 3 C at 1.54 Å. A 4-fold site of C is empty, 1.69 Å from the O.", "atoms_as_element_x_y_z_spin": ["O -0.49 0.49 -0.49 0.01", "C -1.33 -0.48 -1.33 0.00", "C 0.49 1.33 -1.33 0.00", "C -1.33 1.33 0.49 0.00", "C 1.44 0.42 1.44 -0.42", "C -0.46 -1.44 1.48 0.59", "C 1.48 -1.44 -0.46 0.59"]}, "spin_on_all_atoms_by_element": {"HSE06": {"C": 0.99, "O": 0.01}, "DD-PBE0": {"C": 0.99, "O": 0.01}, "r²SCAN": {"C": 0.99, "O": 0.01}, "PBEsol": {"C": 0.99, "O": 0.01}}, "isotopes": {"¹⁷O": {"I": "5/2", "γ/2π_MHz/T": -5.774, "Q_barn": -0.0256, "natural_abundance_percent": 0.038, "tests_on_radicals": {"with s-like spin": {"all_electron_a_in_HSE06_MHz": -275, "VASP's_error_percent": {"HSE06": 3, "r²SCAN": 15, "PBEsol": 6}}, "with pure p spin": {"all_electron_a_in_HSE06_MHz": -58.8, "VASP's_error_percent": {"HSE06": 5, "r²SCAN": 69, "PBEsol": 19}}, "VASP's_error_in_b_in_HSE06_percent": 2}}, "¹³C": {"I": "1/2", "γ/2π_MHz/T": 10.708, "natural_abundance_percent": 1.07, "tests_on_radicals": {"with s-like spin": {"all_electron_a_in_HSE06_MHz": 288, "VASP's_error_percent": {"HSE06": 1, "r²SCAN": 9, "PBEsol": 5}}, "with pure p spin": {"all_electron_a_in_HSE06_MHz": 83.2, "VASP's_error_percent": {"HSE06": 5, "r²SCAN": 40, "PBEsol": 19}}, "VASP's_error_in_b_in_HSE06_percent": 3}}}, "about_the_shells": "No symmetry was imposed on the runs. The approximate point group has those of the crystal's operations that keep the nearby atoms within 0.07 Å (0.2 Å in a flexible network, if its bonds match), and the main spins and their couplings within 15%, in HSE06 or on a mesh if one was run. Spins and tensors are averaged over it, since the supercell and its k-point often have less symmetry than the defect. Where they split like nuclei by more than that, the group found is too low. A shell is the nuclei of one element that lie about as far from the defect's middle and whose principal values match within about 5% of the largest, by symmetry or by chance. Its values are their mean, and its place, neighbours and axis are those of one of them. Only the defect's own atoms, those with the most spin and the most strongly coupled are given, and none that lies nearly as close to the defect's image in the next cell. The values are for one frozen structure, whose spin can be gathered on fewer atoms than ESR finds. A real centre that hops or tunnels between like distortions shows their average, and one on another of the host's sites may differ.", "approximate_point_group": "Cs", "shells": [{"nucleus": "¹⁷O", "count": 1, "role": "the defect's own", "place_Å": "-0.49 0.49 -0.49", "from_the_nearest_atom_with_the_most_spin_Å": 2.75, "neighbours": "3 C at 1.54 Å", "spin_on_each_atom": {"HSE06": 0.009, "DD-PBE0": 0.009, "r²SCAN": 0.009, "PBEsol": 0.008}, "spin_in_its_sphere_in_HSE06": {"p": 0.003}, "isotropic_a_MHz": {"HSE06": -1.19, "DD-PBE0": -0.18, "r²SCAN": -1.88, "PBEsol": 3.98}, "core's_part_of_a_in_HSE06_MHz": 0.61, "axial_b_MHz": {"HSE06": -1.57, "DD-PBE0": -1.43, "r²SCAN": -1.68, "PBEsol": -0.76}, "principal_values_in_HSE06_MHz": [-4.32, 1.84, -1.09], "quadrupole_coupling_eQVzz/h_MHz": {"HSE06": 12.6, "DD-PBE0": 12.6, "r²SCAN": 12.5, "PBEsol": 12.3}, "η_in_HSE06": 0.0}, {"nucleus": "¹³C", "count": 2, "role": "the one with the most spin in HSE06", "place_Å": "1.48 -1.44 -0.46", "neighbours": "3 C at 1.49 to 1.51 Å", "spin_on_each_atom": {"HSE06": 0.594, "DD-PBE0": 0.561, "r²SCAN": 0.592, "PBEsol": 0.433}, "spin_in_its_sphere_in_HSE06": {"s": 0.039, "p": 0.344}, "isotropic_a_MHz": {"HSE06": 203, "DD-PBE0": 189, "r²SCAN": 242, "PBEsol": 147}, "core's_part_of_a_in_HSE06_MHz": -71.3, "axial_b_MHz": {"HSE06": 62.2, "DD-PBE0": 59.3, "r²SCAN": 64.2, "PBEsol": 46.3}, "principal_values_in_HSE06_MHz": [328, 141, 141], "axis_of_b_in_HSE06": "-0.57 0.57 0.58"}, {"nucleus": "¹³C", "count": 1, "place_Å": "1.44 0.42 1.44", "from_the_nearest_atom_with_the_most_spin_Å": 2.66, "neighbours": "3 C at 1.49 to 1.51 Å", "spin_on_each_atom": {"HSE06": -0.422, "DD-PBE0": -0.364, "r²SCAN": -0.419, "PBEsol": -0.141}, "spin_in_its_sphere_in_HSE06": {"s": -0.026, "p": -0.244}, "isotropic_a_MHz": {"HSE06": -130, "DD-PBE0": -109, "r²SCAN": -160, "PBEsol": -38.4}, "core's_part_of_a_in_HSE06_MHz": 50.3, "axial_b_MHz": {"HSE06": -43.1, "DD-PBE0": -37.7, "r²SCAN": -44.5, "PBEsol": -15.0}, "principal_values_in_HSE06_MHz": [-217, -87.5, -86.7], "axis_of_b_in_HSE06": "0.58 0.57 0.58"}, {"nucleus": "¹³C", "count": 2, "place_Å": "3.17 -1.38 -2.19", "from_the_nearest_atom_with_the_most_spin_Å": 2.42, "neighbours": "4 C at 1.53 to 1.55 Å", "spin_on_each_atom": {"HSE06": 0.037, "DD-PBE0": 0.036, "r²SCAN": 0.038, "PBEsol": 0.03}, "spin_in_its_sphere_in_HSE06": {"s": 0.005, "p": 0.024}, "isotropic_a_MHz": {"HSE06": 30.6, "DD-PBE0": 28.9, "r²SCAN": 34.0, "PBEsol": 23.5}, "core's_part_of_a_in_HSE06_MHz": -4.59, "axial_b_MHz": {"HSE06": 4.76, "DD-PBE0": 4.61, "r²SCAN": 4.98, "PBEsol": 3.89}, "principal_values_in_HSE06_MHz": [40.1, 26.0, 25.7], "axis_of_b_in_HSE06": "0.61 -0.51 -0.61"}, {"nucleus": "¹³C", "count": 2, "place_Å": "3.17 -3.17 -0.40", "from_the_nearest_atom_with_the_most_spin_Å": 2.42, "neighbours": "4 C at 1.53 to 1.55 Å", "spin_on_each_atom": {"HSE06": 0.035, "DD-PBE0": 0.034, "r²SCAN": 0.037, "PBEsol": 0.028}, "spin_in_its_sphere_in_HSE06": {"s": 0.005, "p": 0.023}, "isotropic_a_MHz": {"HSE06": 29.5, "DD-PBE0": 27.8, "r²SCAN": 32.8, "PBEsol": 22.5}, "core's_part_of_a_in_HSE06_MHz": -4.42, "axial_b_MHz": {"HSE06": 4.61, "DD-PBE0": 4.44, "r²SCAN": 4.84, "PBEsol": 3.63}, "principal_values_in_HSE06_MHz": [38.7, 25.1, 24.7], "axis_of_b_in_HSE06": "0.61 -0.60 -0.52"}, {"nucleus": "¹³C", "count": 2, "place_Å": "1.38 -3.16 -2.18", "from_the_nearest_atom_with_the_most_spin_Å": 2.43, "neighbours": "4 C at 1.54 to 1.56 Å", "spin_on_each_atom": {"HSE06": 0.034, "DD-PBE0": 0.033, "r²SCAN": 0.036, "PBEsol": 0.027}, "spin_in_its_sphere_in_HSE06": {"s": 0.004, "p": 0.022}, "isotropic_a_MHz": {"HSE06": 28.5, "DD-PBE0": 26.9, "r²SCAN": 31.7, "PBEsol": 21.6}, "core's_part_of_a_in_HSE06_MHz": -4.25, "axial_b_MHz": {"HSE06": 4.54, "DD-PBE0": 4.35, "r²SCAN": 4.75, "PBEsol": 3.49}, "principal_values_in_HSE06_MHz": [37.6, 24.1, 23.9], "axis_of_b_in_HSE06": "-0.52 0.60 0.61"}, {"nucleus": "¹³C", "count": 1, "place_Å": "3.17 0.40 3.17", "from_the_nearest_atom_with_the_most_spin_Å": 4.4, "neighbours": "4 C at 1.54 to 1.56 Å", "spin_on_each_atom": {"HSE06": -0.028, "DD-PBE0": -0.025, "r²SCAN": -0.029, "PBEsol": -0.012}, "spin_in_its_sphere_in_HSE06": {"s": -0.003, "p": -0.018}, "isotropic_a_MHz": {"HSE06": -20.2, "DD-PBE0": -17.2, "r²SCAN": -22.5, "PBEsol": -6.91}, "core's_part_of_a_in_HSE06_MHz": 3.63, "axial_b_MHz": {"HSE06": -3.45, "DD-PBE0": -3.1, "r²SCAN": -3.62, "PBEsol": -1.43}, "principal_values_in_HSE06_MHz": [-27.1, -16.8, -16.6], "axis_of_b_in_HSE06": "0.60 0.52 0.60"}, {"nucleus": "¹³C", "count": 2, "place_Å": "3.16 2.18 1.38", "from_the_nearest_atom_with_the_most_spin_Å": 4.39, "neighbours": "4 C at 1.54 to 1.57 Å", "spin_on_each_atom": {"HSE06": -0.027, "DD-PBE0": -0.024, "r²SCAN": -0.028, "PBEsol": -0.011}, "spin_in_its_sphere_in_HSE06": {"s": -0.003, "p": -0.018}, "isotropic_a_MHz": {"HSE06": -19.6, "DD-PBE0": -16.7, "r²SCAN": -21.7, "PBEsol": -6.64}, "core's_part_of_a_in_HSE06_MHz": 3.45, "axial_b_MHz": {"HSE06": -3.35, "DD-PBE0": -3.0, "r²SCAN": -3.5, "PBEsol": -1.37}, "principal_values_in_HSE06_MHz": [-26.3, -16.3, -16.1], "axis_of_b_in_HSE06": "0.60 0.58 0.55"}], "agreement_between_methods": {"about": "Each is against HSE06. The overlap is 1 − Σ|s − s′|/Σ(|s| + |s′|) over all atoms, and is 1 where their spins are the same. The counts and the mean are over the shells above that have a principal value of 5 MHz or more in HSE06, and the mean is of the changes' sizes, in the principal value whose axis lies nearest to that of HSE06's largest.", "DD-PBE0": {"overlap_of_the_atoms'_spins": 0.96, "shells_with_the_same_sign_of_a": "7 of 7", "same_strongest_shell": true, "mean_change_in_the_largest_principal_value_percent": 9}, "r²SCAN": {"overlap_of_the_atoms'_spins": 0.98, "shells_with_the_same_sign_of_a": "7 of 7", "same_strongest_shell": true, "mean_change_in_the_largest_principal_value_percent": 11}, "PBEsol": {"overlap_of_the_atoms'_spins": 0.78, "shells_with_the_same_sign_of_a": "7 of 7", "same_strongest_shell": true, "mean_change_in_the_largest_principal_value_percent": 42}}, "host_crystal": {"space_group": "Fd-3m", "primitive_cell_Å": ["0.0000 1.7799 -1.7799", "-1.7799 -1.7799 0.0000", "0.0000 1.7799 1.7799"], "supercell_matrix": [[-3, 0, 3], [-3, 0, -3], [-3, -6, -3]], "nearest_image_Å": 10.7}, "run_times": ["a rough start in PBEsol or PBEsol+U, an HSE06 relaxation, and the couplings in HSE06 and then in the three other methods, in VASP (215 atoms): 1,520 s on 16 vCPUs (Intel Xeon)."]}